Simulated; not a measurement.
{"subject": "Diffusion of N along the Σ11 (113)[1-10] symmetric tilt boundary of Al (fcc)", "series": ["Solutes and the host's own atoms diffusing along the Σ11 (113)[1-10] symmetric tilt boundary of Al (fcc), in which the moving element changes", "Diffusion of N along grain boundaries of Al (fcc), in which the boundary changes", "Diffusion of N along the Σ11 (113)[1-10] symmetric tilt boundary of metals, in which the host changes"], "method": "Plane-wave PAW r²SCAN, at a cutoff of 510 eV, with no spin–orbit coupling, zero-point energy, tunnelling or entropy. The periodic cell has 154 sites and one defect, 9.4 Å from its images. Its size is fixed, as are the atoms at its second boundary, 13.4 Å away. The perfect crystal's cell has 108 sites, and meshes that are about as dense. A learned potential proposed the defect's forms and the hops between them, some of several atoms at once, within about 4.5 Å of the boundary. An optimiser of ours then relaxed on r²SCAN's forces the forms that might be lowest, and the forms and saddles of the lowest routes, aiming at 0.03 eV/Å, on 4 k-points and with a Gaussian smearing of 0.25 eV. Those runs had no spin. Hops in which atoms pass from site to site in a ring round the cell were left out. Each relaxed hop was traced from end to end, in steps that move no atom by more than about 1 Å, so a short one may have no points but its ends and its top. No frequencies were calculated. Each energy is a single point on 24 k-points, with a search for lower electronic states, extrapolated from a smearing of 0.15 eV. There the program solves a few k-points and interpolates to the rest, and the search's trials take a coarser mesh. The other methods are such single points on r²SCAN's deciding structures, on 24 k-points, scaled to their own volume of Al: PBEsol (480 eV, lengths × 1.0048) and RPBE (480 eV, lengths × 1.0177). Lengths, charges and moments are r²SCAN's. A route is a chain of hops that carries N on without end, at least partly along the named direction, and its migration barrier is its highest point over that defect's lowest form. Each activation energy counts from the lowest state in its own cell, so where the boundary binds the mover it can have a higher one than the crystal and still carry more. An activation energy adds the cost of forming that defect from the lowest state of N in the same cell, with the host's atoms taken from or given to the perfect crystal. N was made to travel only as an interstitial.", "known_errors": "In random cases without a gap, a second search, twice as hard and on another potential, changed the easiest direction's value by 0.03 eV on average (2% of the mean value), and by over 0.1 eV in 4 of 32, and the other direction's by 0.02 eV on average (1% of the mean value), and by over 0.1 eV in 3 of 32. In tests, mostly of metals' grain boundaries, a new search in a cell of about twice the area changed the easiest direction's value by 0.15 eV on average (8% of the mean value), and by over 0.1 eV in 7 of 12, and the other direction's by 0.13 eV on average (6% of the mean value), and by over 0.1 eV in 3 of 11. One ordered boundary or interface at 0 K isn't a real one, which is more disordered and has many routes.", "lab_check": "This sort missed its lab check, of activation energies in metals. Differences between guests in one metal were off by 0.41 eV, or 148% of their measured size. Differences between metals' self-diffusion were off by 0.50 eV, or 54% of their measured size. Most guests' measurements are of the triple product, which includes segregation, and were compared with the route's top over the guest in the perfect crystal. The median of three of our higher-energy boundaries stood for a polycrystal. Each was taken in its easiest direction, though a real polycrystal needs the harder ones too.", "clean_boundary": {"method": "r²SCAN", "crystal": "fcc", "sigma": 11, "disorientation_deg": 50.48, "energy_J_m2": 0.238, "excess_volume_A": 0.19, "work_of_separation_J_m2": 1.95, "roomiest_hole_radius_A": 2.15, "roomiest_hole_radius_in_the_bulk_A": 2.0, "repeat_in_coincidence_cells": 1, "found_by": "A search of 2,033 trials on interatomic potentials, ranked by the learned PET-MAD, varied the grains' slide, the boundary's number of atoms and its repeat, at the crystal's composition. r²SCAN relaxed the lowest candidates, and this is the lowest of those that ended soundly, or the simplest that ties with it."}, "in_the_perfect_crystal": [{"defect": "N on a site", "searched": {"PET-MAD": {"starts": 5, "forms": 2}, "r²SCAN": {"forms": 2}}, "forms": [{"form": "A", "N": {"neighbours_A": {"Al": [1.84, 1.84, 1.93, 2.05]}, "next_atom_beyond_those_A": 2.72, "Voronoi_volume_A3": 10.4, "from_the_nearest_Al_site_A": 1.56}, "over_the_lowest_form_eV": {"r²SCAN": 0.0}}, {"form": "B", "N": {"neighbours_A": {"Al": [1.81, 1.81, 1.81]}, "next_atom_beyond_those_A": 3.3, "Voronoi_volume_A3": 14.0, "from_the_nearest_Al_site_A": 1.68}, "over_the_lowest_form_eV": {"r²SCAN": 0.06}}]}, {"defect": "N as an interstitial", "searched": {"PET-MAD": {"starts": 27, "forms": 3, "paths": 33}, "r²SCAN": {"forms": 2, "paths": 7, "further_tops_looked_at": 5}}, "forms": [{"form": "A", "N": {"neighbours_A": {"Al": [1.85, 1.85, 1.85, 1.85]}, "next_atom_beyond_those_A": 3.35, "Voronoi_volume_A3": 10.0}, "over_the_lowest_form_eV": {"r²SCAN": 0.0}}], "lowest_form_over_the_lowest_state_of_N_here_eV": {"r²SCAN": 0.0, "PBEsol": 0.0, "RPBE": 0.0}, "main_hops": [{"hop": 1, "between_forms": ["A", "A"], "atoms_that_move_A": [["N", 2.82]], "N_at_the_top": {"neighbours_A": {"Al": [1.83, 1.83, 1.91, 2.2]}, "next_atom_beyond_those_A": 2.67, "Voronoi_volume_A3": 9.7}, "top_over_its_two_ends_eV": {"r²SCAN": [1.06, 1.06]}, "top_over_the_lowest_form_eV": {"r²SCAN": 1.06}}], "lowest_route_in_any_direction": {"hops_in_a_repeat": 1, "repeat_A": 2.83, "highest_hop": 1, "migration_barrier_eV": {"r²SCAN": 1.06, "PBEsol": 0.9, "RPBE": 0.91}}}], "at_the_boundary": [{"defect": "N on a site", "searched": {"PET-MAD": {"starts": 20, "forms": 7}, "r²SCAN": {"forms": 1}}, "forms": [{"form": "A", "N": {"height_A": 1.13, "neighbours_A": {"Al": [1.87, 1.9, 1.92, 1.92]}, "next_atom_beyond_those_A": 3.28, "Voronoi_volume_A3": 11.4, "from_the_nearest_Al_site_A": 1.52}, "host_atoms_well_off_their_sites": 1, "over_the_lowest_form_eV": {"r²SCAN": 0.0}}], "lowest_form_over_the_lowest_state_of_N_here_eV": {"r²SCAN": 0.69, "PBEsol": 0.72, "RPBE": 0.65}}, {"defect": "N as an interstitial", "searched": {"PET-MAD": {"starts": 62, "forms": 21, "paths": 861}, "r²SCAN": {"forms": 16, "paths": 19, "further_tops_looked_at": 85}}, "forms": [{"form": "A", "N": {"height_A": 2.14, "neighbours_A": {"Al": [1.85, 1.85, 1.86, 1.86]}, "next_atom_beyond_those_A": 3.33, "Voronoi_volume_A3": 10.2}, "over_the_lowest_form_eV": {"r²SCAN": 0.0}}, {"form": "B", "N": {"height_A": 0.01, "neighbours_A": {"Al": [1.88, 1.89, 1.89, 1.89]}, "next_atom_beyond_those_A": 3.0, "Voronoi_volume_A3": 10.1}, "over_the_lowest_form_eV": {"r²SCAN": 0.0}}, {"form": "C", "N": {"height_A": 1.39, "neighbours_A": {"Al": [1.85, 1.86, 1.88, 1.88]}, "next_atom_beyond_those_A": 3.32, "Voronoi_volume_A3": 10.5}, "over_the_lowest_form_eV": {"r²SCAN": 0.01}}, {"form": "D", "N": {"height_A": 0.86, "neighbours_A": {"Al": [1.86, 1.86, 1.87, 1.89]}, "next_atom_beyond_those_A": 2.93, "Voronoi_volume_A3": 10.1}, "over_the_lowest_form_eV": {"r²SCAN": 0.03}}, {"form": "E", "N": {"height_A": 1.0, "neighbours_A": {"Al": [1.88, 1.99, 2.0, 2.04, 2.04]}, "next_atom_beyond_those_A": 3.23, "Voronoi_volume_A3": 9.6}, "over_the_lowest_form_eV": {"r²SCAN": 0.63}}, {"form": "F", "N": {"height_A": 1.76, "neighbours_A": {"Al": [1.99, 2.0, 2.04, 2.06, 2.07, 2.14]}, "next_atom_beyond_those_A": 3.47, "Voronoi_volume_A3": 8.7}, "over_the_lowest_form_eV": {"r²SCAN": 0.7}}], "lowest_form_over_the_lowest_state_of_N_here_eV": {"r²SCAN": 0.0, "PBEsol": 0.0, "RPBE": 0.0}, "main_hops": [{"hop": 1, "between_forms": ["C", "E"], "atoms_that_move_A": [["N", 1.49]], "N_at_the_top": {"height_A": 0.96, "neighbours_A": {"Al": [1.86, 1.89, 1.95, 1.97]}, "next_atom_beyond_those_A": 2.55, "Voronoi_volume_A3": 10.0}, "top_over_its_two_ends_eV": {"r²SCAN": [0.69, 0.07]}, "top_over_the_lowest_form_eV": {"r²SCAN": 0.7}}, {"hop": 2, "between_forms": ["C", "E"], "atoms_that_move_A": [["N", 1.48]], "N_at_the_top": {"height_A": 1.25, "neighbours_A": {"Al": [1.85, 1.86, 1.9, 2.19]}, "next_atom_beyond_those_A": 2.6, "Voronoi_volume_A3": 10.3, "Bader_charge_e": -2.57}, "top_over_its_two_ends_eV": {"r²SCAN": [0.81, 0.18]}, "top_over_the_lowest_form_eV": {"r²SCAN": 0.82}}, {"hop": 3, "between_forms": ["A", "F"], "atoms_that_move_A": [["N", 1.69]], "N_at_the_top": {"height_A": 2.09, "neighbours_A": {"Al": [1.85, 1.86, 1.9, 2.18]}, "next_atom_beyond_those_A": 2.62, "Voronoi_volume_A3": 10.0}, "top_over_its_two_ends_eV": {"r²SCAN": [0.87, 0.17]}, "top_over_the_lowest_form_eV": {"r²SCAN": 0.87}}, {"hop": 4, "between_forms": ["C", "F"], "atoms_that_move_A": [["N", 1.8]], "N_at_the_top": {"height_A": 1.48, "neighbours_A": {"Al": [1.84, 1.85, 1.93, 2.17]}, "next_atom_beyond_those_A": 2.59, "Voronoi_volume_A3": 10.0}, "top_over_its_two_ends_eV": {"r²SCAN": [0.92, 0.23]}, "top_over_the_lowest_form_eV": {"r²SCAN": 0.93}}, {"hop": 5, "between_forms": ["E", "A"], "atoms_that_move_A": [["N", 1.59]], "N_at_the_top": {"height_A": 1.54, "neighbours_A": {"Al": [1.84, 1.85, 1.9]}, "next_atom_beyond_those_A": 2.21, "Voronoi_volume_A3": 10.3}, "top_over_its_two_ends_eV": {"r²SCAN": [0.32, 0.96]}, "top_over_the_lowest_form_eV": {"r²SCAN": 0.96}}], "lowest_route_along_[1-10]": {"hops_in_a_repeat": 2, "repeat_A": {"[1-10]": 2.82, "[33-2]": 0.0}, "highest_hop": 1, "migration_barrier_eV": {"r²SCAN": 0.7, "PBEsol": 0.61, "RPBE": 0.66}}, "lowest_route_along_[33-2]": {"hops_in_a_repeat": 4, "repeat_A": {"[1-10]": 1.41, "[33-2]": 4.68}, "highest_hop": 5, "migration_barrier_eV": {"r²SCAN": 0.96, "PBEsol": 0.82, "RPBE": 0.84}}}], "result": {"in the perfect crystal": {"carried_in_r²SCAN_by": "N as an interstitial", "activation_energy_eV": {"r²SCAN": 1.06, "PBEsol": 0.9, "RPBE": 0.91}}, "along [1-10]": {"carried_in_r²SCAN_by": "N as an interstitial", "activation_energy_eV": {"r²SCAN": 0.7, "PBEsol": 0.61, "RPBE": 0.66}}, "along [33-2]": {"carried_in_r²SCAN_by": "N as an interstitial", "activation_energy_eV": {"r²SCAN": 0.96, "PBEsol": 0.82, "RPBE": 0.84}}, "segregation_energy_eV_negative_if_bound": {"r²SCAN": -0.16, "PBEsol": -0.11, "RPBE": -0.12}, "easiest_top_over_the_lowest_state_in_the_perfect_crystal_eV": {"r²SCAN": 0.54, "PBEsol": 0.5, "RPBE": 0.53}, "easiest_direction_less_the_perfect_crystal_eV": {"r²SCAN": -0.36, "PBEsol": -0.29, "RPBE": -0.26}, "agreement": "The methods agree on the sign. In r²SCAN, PBEsol and RPBE the activation energy is lower along the boundary. They span 0.10 eV, or 28% of the largest.", "with_the_segregation_energy_counted": {"about": "That difference plus the segregation energy is the change in the activation energy of the flux of N, while it's dilute and in equilibrium with the perfect crystal. A strongly bound one soon fills its sites, and then gains less.", "easiest_direction_less_the_perfect_crystal_eV": {"r²SCAN": -0.52, "PBEsol": -0.4, "RPBE": -0.38}, "agreement": "The methods agree on the sign. In r²SCAN, PBEsol and RPBE that flux has a lower activation energy along the boundary. They span 0.14 eV, or 27% of the largest."}, "log10_rates": {"about": "The common logarithm of (kT/h) exp(−E/kT), per second, with that activation energy as E. The prefactor is assumed, and entropies and correlation are left out, so it may be off by a few powers of ten.", "at_100_C": {"easiest direction": {"r²SCAN": 3.4, "PBEsol": 4.7, "RPBE": 4.0, "spread": 1.3}, "perfect crystal": {"r²SCAN": -1.4, "PBEsol": 0.7, "RPBE": 0.6, "spread": 2.1}}, "at_400_C": {"easiest direction": {"r²SCAN": 7.9, "PBEsol": 8.6, "RPBE": 8.2, "spread": 0.7}, "perfect crystal": {"r²SCAN": 5.2, "PBEsol": 6.4, "RPBE": 6.3, "spread": 1.2}}}}, "structures": {"of": "N as an interstitial, at the boundary, relaxed in r²SCAN", "cell_A": [[9.8863, 4.6841, 0.0], [0.0, 9.3683, 0.0], [0.0, 0.0, 26.8784]], "boundary_at_z_A": 13.44, "symbols": "Al Al Al Al Al Al Al Al Al Al Al Al Al Al Al Al Al Al Al Al Al Al Al Al Al Al Al Al Al Al Al Al Al Al Al Al Al Al Al Al Al Al Al Al Al Al Al Al Al Al Al Al Al Al Al Al Al Al Al Al Al Al Al Al Al Al Al Al Al Al Al Al Al Al Al Al Al Al Al Al Al Al Al Al Al Al Al Al Al Al Al Al Al Al Al Al Al Al Al Al Al Al Al Al Al Al Al Al Al Al Al Al Al Al Al Al Al Al Al Al Al Al Al Al Al Al Al Al Al Al Al Al Al Al Al Al Al Al Al Al Al Al Al Al Al Al Al Al Al Al Al Al Al Al N", "lowest_form_A": [[2.12, 2.37, 0.0], [0.71, 0.22, 1.34], [0.71, 0.22, 25.54], [3.53, 7.05, 0.0], [2.12, 4.9, 1.34], [2.12, 4.9, 25.54], [4.94, 11.73, 0.0], [3.53, 9.59, 1.34], [3.53, 9.59, 25.54], [6.36, 7.05, 0.0], [4.94, 4.9, 1.34], [4.94, 4.9, 25.54], [7.77, 11.73, 0.0], [6.36, 9.59, 1.34], [6.36, 9.59, 25.54], [9.18, 7.05, 0.0], [7.77, 4.9, 1.34], [7.77, 4.9, 25.54], [10.59, 11.73, 0.0], [9.18, 9.59, 1.34], [9.18, 9.59, 25.54], [3.53, 2.77, 2.46], [2.12, 0.65, 3.71], [2.12, 3.2, 4.89], [0.71, 1.07, 6.11], [3.53, 3.62, 7.3], [2.13, 1.5, 8.51], [2.12, 4.04, 9.71], [0.7, 2.02, 10.96], [3.53, 4.48, 12.12], [2.15, 2.37, 13.48], [3.55, 4.47, 14.79], [0.72, 1.93, 15.94], [2.13, 4.04, 17.18], [2.13, 1.49, 18.36], [3.54, 3.62, 19.58], [0.71, 1.07, 20.76], [2.12, 3.19, 21.99], [2.12, 0.65, 23.16], [3.53, 2.77, 24.42], [4.94, 7.45, 2.46], [3.53, 5.33, 3.71], [3.53, 7.88, 4.88], [2.12, 5.76, 6.12], [4.94, 8.3, 7.3], [3.54, 6.16, 8.52], [3.57, 8.7, 9.7], [2.14, 6.57, 10.97], [4.99, 9.15, 12.1], [3.54, 6.98, 13.46], [4.95, 9.15, 14.78], [2.14, 6.6, 15.93], [3.55, 8.72, 17.17], [3.54, 6.18, 18.35], [4.95, 8.31, 19.58], [2.12, 5.75, 20.76], [3.53, 7.88, 21.99], [3.53, 5.33, 23.17], [4.95, 7.45, 24.42], [6.36, 12.14, 2.46], [4.94, 10.02, 3.71], [4.94, 12.56, 4.89], [3.53, 10.43, 6.12], [6.35, 12.98, 7.3], [4.94, 10.86, 8.52], [4.94, 13.41, 9.71], [3.57, 11.31, 10.97], [6.31, 13.83, 12.1], [4.97, 11.69, 13.46], [6.37, 13.84, 14.78], [3.55, 11.29, 15.93], [4.96, 13.42, 17.17], [4.95, 10.86, 18.35], [6.36, 12.99, 19.58], [3.54, 10.44, 20.76], [4.95, 12.56, 21.99], [4.94, 10.02, 23.16], [6.36, 12.14, 24.42], [7.77, 7.46, 2.47], [6.36, 5.33, 3.71], [6.36, 7.88, 4.89], [4.95, 5.75, 6.11], [7.77, 8.31, 7.3], [6.35, 6.17, 8.52], [6.36, 8.73, 9.71], [4.95, 6.6, 10.97], [7.77, 9.16, 12.11], [6.35, 7.01, 13.46], [7.78, 9.15, 14.79], [4.95, 6.6, 15.92], [6.36, 8.73, 17.17], [6.36, 6.18, 18.35], [7.77, 8.3, 19.58], [4.95, 5.75, 20.76], [6.36, 7.88, 21.99], [6.36, 5.33, 23.17], [7.77, 7.45, 24.42], [9.18, 12.14, 2.46], [7.77, 10.02, 3.71], [7.77, 12.56, 4.88], [6.35, 10.44, 6.11], [9.18, 12.99, 7.3], [7.76, 10.85, 8.52], [7.73, 13.39, 9.7], [6.35, 11.28, 10.97], [9.03, 13.83, 12.19], [7.78, 11.67, 13.46], [9.2, 13.83, 14.81], [6.37, 11.29, 15.92], [7.78, 13.41, 17.17], [7.77, 10.86, 18.35], [9.18, 12.99, 19.58], [6.36, 10.44, 20.76], [7.77, 12.56, 21.99], [7.77, 10.01, 23.16], [9.18, 12.14, 24.42], [10.59, 7.46, 2.46], [9.18, 5.33, 3.71], [9.18, 7.89, 4.89], [7.77, 5.75, 6.12], [10.59, 8.31, 7.3], [9.17, 6.19, 8.51], [9.18, 8.73, 9.72], [7.73, 6.62, 10.98], [10.59, 9.15, 12.13], [9.16, 7.04, 13.48], [10.61, 9.15, 14.8], [7.78, 6.6, 15.93], [9.19, 8.73, 17.18], [9.19, 6.18, 18.36], [10.6, 8.3, 19.58], [7.77, 5.75, 20.76], [9.18, 7.88, 21.99], [9.18, 5.33, 23.16], [10.59, 7.45, 24.42], [12.0, 12.14, 2.46], [10.59, 10.02, 3.71], [10.6, 12.56, 4.89], [9.18, 10.44, 6.12], [12.01, 12.99, 7.3], [10.59, 10.85, 8.54], [10.6, 13.37, 9.66], [9.16, 11.26, 10.97], [12.16, 13.81, 12.19], [10.6, 11.64, 13.48], [12.0, 13.83, 14.81], [9.18, 11.29, 15.92], [10.6, 13.41, 17.18], [10.6, 10.86, 18.35], [12.01, 12.99, 19.58], [9.19, 10.43, 20.76], [10.6, 12.56, 21.99], [10.6, 10.01, 23.16], [12.01, 12.14, 24.42], [0.71, 0.19, 11.3]], "top_of_the_easiest_route_A": [[2.12, 2.37, 0.0], [0.71, 0.22, 1.34], [0.71, 0.22, 25.54], [3.53, 7.05, 0.0], [2.12, 4.9, 1.34], [2.12, 4.9, 25.54], [4.94, 11.73, 0.0], [3.53, 9.59, 1.34], [3.53, 9.59, 25.54], [6.36, 7.05, 0.0], [4.94, 4.9, 1.34], [4.94, 4.9, 25.54], [7.77, 11.73, 0.0], [6.36, 9.59, 1.34], [6.36, 9.59, 25.54], [9.18, 7.05, 0.0], [7.77, 4.9, 1.34], [7.77, 4.9, 25.54], [10.59, 11.73, 0.0], [9.18, 9.59, 1.34], [9.18, 9.59, 25.54], [3.52, 2.77, 2.46], [2.1, 0.65, 3.71], [2.1, 3.2, 4.9], [0.69, 1.08, 6.11], [3.5, 3.63, 7.31], [2.11, 1.51, 8.51], [2.1, 4.09, 9.72], [0.65, 2.02, 10.73], [3.48, 4.48, 12.1], [2.24, 2.41, 13.54], [3.63, 4.48, 14.79], [0.76, 1.88, 15.94], [2.17, 4.01, 17.17], [2.17, 1.46, 18.35], [3.56, 3.6, 19.57], [0.73, 1.05, 20.76], [2.14, 3.18, 21.98], [2.13, 0.64, 23.16], [3.54, 2.76, 24.42], [4.93, 7.46, 2.46], [3.52, 5.34, 3.71], [3.51, 7.89, 4.89], [2.1, 5.76, 6.13], [4.91, 8.32, 7.31], [3.5, 6.21, 8.54], [3.46, 8.77, 9.75], [2.09, 6.65, 10.98], [4.84, 9.17, 12.12], [3.55, 6.99, 13.45], [5.01, 9.12, 14.78], [2.16, 6.55, 15.91], [3.6, 8.69, 17.18], [3.58, 6.15, 18.34], [4.99, 8.28, 19.58], [2.15, 5.73, 20.76], [3.55, 7.86, 21.99], [3.54, 5.32, 23.16], [4.95, 7.44, 24.42], [6.35, 12.14, 2.46], [4.93, 10.02, 3.71], [4.92, 12.57, 4.89], [3.51, 10.44, 6.1], [6.32, 13.0, 7.3], [4.92, 10.87, 8.52], [4.91, 13.44, 9.7], [3.6, 11.34, 10.91], [6.26, 13.81, 12.1], [4.97, 11.67, 13.44], [6.42, 13.8, 14.77], [3.59, 11.26, 15.92], [5.0, 13.38, 17.16], [4.99, 10.84, 18.35], [6.39, 12.96, 19.57], [3.56, 10.42, 20.76], [4.96, 12.55, 21.98], [4.96, 10.01, 23.16], [6.36, 12.13, 24.42], [7.76, 7.45, 2.47], [6.34, 5.34, 3.71], [6.33, 7.89, 4.89], [4.92, 5.77, 6.12], [7.73, 8.32, 7.3], [6.32, 6.19, 8.53], [6.3, 8.73, 9.74], [4.9, 6.63, 10.98], [7.73, 9.11, 12.11], [6.39, 6.98, 13.45], [7.82, 9.09, 14.77], [5.0, 6.58, 15.92], [6.41, 8.7, 17.17], [6.4, 6.15, 18.34], [7.81, 8.28, 19.57], [4.97, 5.73, 20.76], [6.38, 7.87, 21.99], [6.37, 5.32, 23.16], [7.78, 7.45, 24.42], [9.18, 12.14, 2.47], [7.76, 10.02, 3.71], [7.75, 12.57, 4.88], [6.34, 10.45, 6.11], [9.15, 13.0, 7.3], [7.72, 10.87, 8.52], [7.7, 13.41, 9.7], [6.34, 11.27, 10.97], [9.05, 13.78, 12.12], [7.78, 11.62, 13.44], [9.23, 13.78, 14.81], [6.41, 11.25, 15.91], [7.82, 13.38, 17.16], [7.81, 10.84, 18.34], [9.21, 12.96, 19.58], [6.38, 10.42, 20.76], [7.79, 12.55, 21.99], [7.78, 10.0, 23.16], [9.19, 12.13, 24.42], [10.58, 7.46, 2.46], [9.17, 5.33, 3.71], [9.16, 7.89, 4.9], [7.74, 5.76, 6.1], [10.56, 8.31, 7.31], [9.12, 6.17, 8.49], [9.12, 8.76, 9.71], [7.72, 6.58, 10.96], [10.54, 9.29, 12.08], [9.29, 6.91, 13.41], [10.64, 9.1, 14.76], [7.83, 6.56, 15.9], [9.23, 8.69, 17.16], [9.22, 6.15, 18.34], [10.63, 8.28, 19.57], [7.8, 5.73, 20.76], [9.2, 7.86, 21.99], [9.19, 5.32, 23.16], [10.6, 7.45, 24.42], [12.0, 12.14, 2.47], [10.58, 10.02, 3.71], [10.58, 12.57, 4.89], [9.16, 10.44, 6.12], [11.98, 13.01, 7.31], [10.56, 10.87, 8.54], [10.53, 13.41, 9.72], [9.12, 11.29, 10.95], [11.88, 13.9, 12.16], [10.61, 11.73, 13.45], [12.09, 13.76, 14.86], [9.22, 11.24, 15.9], [10.64, 13.37, 17.19], [10.64, 10.83, 18.34], [12.04, 12.96, 19.57], [9.21, 10.41, 20.76], [10.61, 12.55, 21.98], [10.61, 10.0, 23.16], [12.01, 12.13, 24.42], [0.98, 1.48, 12.48]]}, "run_times": ["search for forms and paths on the learned potential PET-MAD, 32 runs (108 to 155 atoms): 2 to 4,060 s each on 8 vCPUs (AMD EPYC, AMD EPYC 9755, Intel Xeon).", "search for forms and paths on the learned potential PET-MAD (155 atoms): 6,886 s on 16 vCPUs (AMD EPYC).", "force constants on the learned potential PET-MAD, from which DFT's optimiser starts, 15 runs (154 to 155 atoms): 64 to 232 s each on 8 vCPUs (AMD EPYC, AMD EPYC 9755, Intel Xeon).", "r²SCAN relaxations of forms, paths and saddles in the DFT code, 21 runs (154 to 155 atoms): 14 to 221 s each on one H100.", "r²SCAN single point, with a search for lower electronic states, in the DFT code, 16 runs (108 to 155 atoms): 15 to 25 s each on one H100.", "PBEsol stresses of the perfect crystal, for its lattice, in the DFT code (1 atoms): 4 s on 16 vCPUs (AMD EPYC).", "PBEsol single point, with a search for lower electronic states, in the DFT code, 9 runs (108 to 155 atoms): 13 to 20 s each on one H100.", "RPBE stresses of the perfect crystal, for its lattice, in the DFT code (1 atoms): 4 s on 16 vCPUs (AMD EPYC).", "RPBE single point, with a search for lower electronic states, in the DFT code, 9 runs (108 to 155 atoms): 13 to 21 s each on one H100.", "r²SCAN single point, with a search for lower electronic states, in the DFT code (154 atoms): 208 s on 16 vCPUs (AMD EPYC).", "PBEsol single point, with a search for lower electronic states, in the DFT code (154 atoms): 118 s on 16 vCPUs (AMD EPYC).", "RPBE single point, with a search for lower electronic states, in the DFT code (154 atoms): 147 s on 16 vCPUs (AMD EPYC).", "r²SCAN relaxations of forms, paths and saddles in the DFT code, 15 runs (108 to 109 atoms): 35 to 2,022 s each on 8 vCPUs (AMD EPYC 9755).", "r²SCAN single point, with a search for lower electronic states, in the DFT code (108 atoms): 138 s on 8 vCPUs (AMD EPYC).", "PBEsol single point, with a search for lower electronic states, in the DFT code (108 atoms): 62 s on 8 vCPUs (AMD EPYC).", "RPBE single point, with a search for lower electronic states, in the DFT code (108 atoms): 65 s on 8 vCPUs (AMD EPYC)."]}